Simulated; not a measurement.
{"formula": "K4Bi2O5", "space_group": "P-1", "property": "refractive index and optical absorption", "method": {"name": "r²SCAN by independent particles, moved to HSE06's gap, without excitons, local fields, phonons or spin–orbit coupling", "program": "dft", "known_error": "In our tests on 54 crystals with direct gaps over 1.2 eV, it missed the refractive index measured below the gap by 3% on average, while Abbe numbers were about a quarter too high, and absorption near the edge was often only half the measured."}, "notes": ["If p, d or f levels of Bi form a band edge, spin–orbit coupling mixes them, which can brighten a weak or forbidden transition, though not one that parity forbids.", "The onsets share the error of HSE06's gap. In our tests on 150 semiconductors to which it gave 1 to 4 eV, HSE06 missed the measured gap by 0.3 eV on average, and was up to about 1 eV too narrow in ionic ones.", "Coordinates of k are in the reciprocal axes of the conventional cell."], "caution": "Some of these results are doubtful; see the notes after them.", "values": {"refractive_index_at_long_wavelengths": 1.89, "electronic_permittivity": 3.56, "refractive_index_at_589_nm": 1.95, "refractive_index_at_589_nm_by_polarisation": {"at 10° from a": 1.93, "at 24° from c": 1.94, "nearly perpendicular to the ac plane": 2.0}, "birefringence_at_long_wavelengths": 0.06, "birefringence_at_589_nm": 0.073, "abbe_number": 17, "onset_of_direct_absorption_at_1_per_μm_eV": 3.83, "onset_above_band_gap_eV": 0.15, "onset_of_direct_absorption_at_10_per_μm_eV": 4.0, "direct_absorption_at_589_nm_per_μm": 0, "efficiency_of_an_ideal_solar_cell_0.5_μm_thick_by_direct_absorption_percent": 0.2}, "structure": {"cell": {"a": 5.702, "b": 9.52, "c": 9.787, "alpha": 106.47, "beta": 105.15, "gamma": 106.38}, "sites": [["K", "2i", 0.1008, 0.0079, 0.1847], ["K", "2i", 0.1077, 0.7009, 0.543], ["K", "2i", 0.1298, 0.3784, 0.8665], ["K", "2i", 0.3764, 0.7862, 0.9511], ["Bi", "2i", 0.3579, 0.4569, 0.2703], ["Bi", "2i", 0.3966, 0.1175, 0.6246], ["O", "2i", 0.1507, 0.2491, 0.0796], ["O", "2i", 0.2472, 0.8832, 0.3918], ["O", "2i", 0.2743, 0.5413, 0.6995], ["O", "2i", 0.3711, 0.9945, 0.7637], ["O", "2i", 0.3803, 0.6273, 0.1679]], "relaxed_in": "r²SCAN", "starting_structure": "a calculated one from the Materials Project"}, "ground_state": {"method": "r²SCAN", "program": "dft", "energy_above_hull_meV_per_atom": 3, "magnetic_order": "none"}, "notes_on_the_results": {"notes": ["Every transition is moved up by 0.64 eV, which makes the least direct gap 3.79 eV, as in HSE06. The band gap in HSE06 is 3.69 eV, and without phonons nothing is absorbed between the two.", "The transition across r²SCAN's least direct gap, at the zone-boundary point k = (0.5, 0, 0), is forbidden or nearly so: its Kane energy 2|p|²/m is under 0.01 eV. The first transition at that point whose mean Kane energy is 1 eV or more lies 0.32 eV higher.", "The polarisations' onsets lie close together: their spread, from where one reaches 1 per μm to where all do, is 0.08 eV.", "Up to 11 eV, the mean ε₂, smoothed, has peaks of 2.5 at 4.3 eV, 4.7 at 6.7 eV and 2.7 at 8.4 eV.", "Spin–orbit coupling, which is left out, narrows the least direct gap by 0.08 eV, and may move the onsets by as much.", "The remaining notes are on the crystal's structure and ground state.", "Without spin–orbit coupling, a wide gap in r²SCAN of an oxide of Bi is typically within about 10% of the measured edge of absorption."]}, "run_times": {"this_property": ["HSE06 single point with band energies (22 atoms, 12 k-points, bands at 6 k-points): 57 s on 16 vCPUs (AMD EPYC).", "r²SCAN single point with independent-particle optics, 2 runs (22 atoms, 45 k-points): 17 s (1 k-point for the optics, 41 empty bands) and 4.8 min (87 empty bands) on 16 vCPUs (AMD EPYC).", "Together these used 97 vCPU-minutes."]}}